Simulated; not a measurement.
{"formula": "Sc3FeRh4", "space_group": "P4/mmm", "property": "magnetic moments under pressure", "method": {"name": "r²SCAN, from cells of slightly less and more volume with the shape and atoms relaxed, at 0 K", "program": "dft", "known_error": "In our tests of r²SCAN on three strongly magnetic metals, the net moment's fall with pressure was within 12% of the measured one in two of them, but three times too small in YFe₂, and in 29 crystals whose d ln m/d ln V was 1 or more, another meta-GGA found no magnetic order in half, and typically differed by a factor of two in the rest."}, "notes": ["The remaining notes are on the crystal's structure and ground state.", "r²SCAN puts the magnetic metals Cr, Fe and Co too low in energy beside many of their compounds, so one that has been made can seem unstable, most of all where that element is among its competing phases.", "r²SCAN can give a metal moments that are too large, or that the real one lacks, and can choose the wrong order."], "values": {"log_moment_slope_with_log_volume": 0.49, "hydrostatic_bulk_modulus_GPa": 158}, "structure": {"cell": {"a": 3.166, "c": 12.56}, "sites": [["Sc", "1a", 0, 0, 0], ["Sc", "2g", 0, 0, 0.2583], ["Fe", "1b", 0, 0, 0.5], ["Rh", "2h", 0.5, 0.5, 0.129], ["Rh", "2h", 0.5, 0.5, 0.3875]], "relaxed_in": "r²SCAN", "starting_structure": "a calculated one from the Alexandria database"}, "ground_state": {"method": "r²SCAN", "program": "dft", "energy_above_hull_meV_per_atom": 34, "magnetic_order": "antiferromagnetic"}, "notes_on_the_results": {"notes": ["With 2% less and more volume (steps of 0.02 in ln V), and the shape and atoms relaxed, in the same magnetic order, the pressure changes by +3.31 and −3.03 GPa, which is a bulk modulus of 158 GPa. Each 1% of volume changes a by 0.34% and c by 0.33%.", "The integral of the spin density's size, which is 0.64 μB per atom, changes by −0.95% when squeezed and by +0.99% when stretched, so d ln m/d ln V is 0.49."]}, "run_times": {"this_property": ["r²SCAN relaxation in a fixed cell, 5 runs (16 atoms, 338 k-points, spin-polarised): from 30 s (2 steps) to 2.4 min (3 steps) on 16 vCPUs, summing to 6.8 min."]}}